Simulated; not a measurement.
{"formula": "C13H18ClNO", "space_group": "P-1", "property": "electric field gradients and quadrupole couplings", "method": {"name": "r²SCAN+rVV10", "program": "dft", "known_error": "In our tests on 74 crystals, 83 quadrupole couplings of various elements lay typically 10% from the measured ones, and within 25% four times in five, though small ones can be far off."}, "notes": ["The gradients are for atoms at rest. Vzz is the tensor's principal value of largest size. A coupling is the size of eQVzz/h, for the isotope's tabulated quadrupole moment Q (Stone, IAEA, INDC(NDS)-0833, 2021). A site's number counts its element's sites in the structure's order.", "Our tests had no ²H, and no ¹⁴N in a molecule. Where water or a CH₃, NH₃ or NH₄ group turns, a measured coupling is an average, and can be far smaller.", "The remaining notes are on the crystal's structure and ground state.", "In a crystal of molecules, the gap in r²SCAN+rVV10 was typically 35 to 45% narrower than by G₀W₀ in our tests."], "caution": "Some of these results are doubtful; see the notes after them.", "structure": {"cell": {"a": 6.58, "b": 9.114, "c": 9.996, "alpha": 94.1, "beta": 97.48, "gamma": 93.25}, "sites": [["C", "2i", 0.0523, 0.0448, 0.2514], ["C", "2i", 0.0654, 0.3287, 0.9791], ["C", "2i", 0.109, 0.2808, 0.7356], ["C", "2i", 0.1274, 0.4159, 0.6796], ["C", "2i", 0.1733, 0.0014, 0.7388], ["C", "2i", 0.1971, 0.1543, 0.6853], ["C", "2i", 0.2387, 0.4315, 0.5724], ["C", "2i", 0.252, 0.8825, 0.6453], ["C", "2i", 0.2985, -0.0014, 0.8792], ["C", "2i", 0.2946, 0.3673, 0.0072], ["C", "2i", 0.3136, 0.1764, 0.58], ["C", "2i", 0.3343, 0.3107, 0.5239], ["C", "2i", 0.3839, 0.344, 0.1514], ["H", "2i", 0.0644, 0.1625, 0.2381], ["H", "2i", 0.0541, 0.5081, 0.7234], ["H", "2i", 0.1073, 0.9872, 0.1653], ["H", "2i", 0.1528, 0.0247, 0.3431], ["H", "2i", 0.2414, 0.0724, 0.9545], ["H", "2i", 0.1719, 0.877, 0.5418], ["H", "2i", 0.2506, 0.5361, 0.5278], ["H", "2i", 0.2251, 0.7759, 0.6855], ["H", "2i", 0.2863, 0.8871, 0.9123], ["H", "2i", 0.3011, 0.4028, 0.2238], ["H", "2i", 0.3099, 0.4843, 0.9889], ["H", "2i", 0.3762, 0.2272, 0.1694], ["H", "2i", 0.3764, 0.3084, 0.9343], ["H", "2i", 0.3898, 0.0849, 0.5388], ["H", "2i", 0.424, 0.3196, 0.4409], ["H", "2i", 0.4604, 0.0307, 0.8769], ["H", "2i", 0.4171, 0.8994, 0.6426], ["H", "2i", 0.4551, 0.6152, 0.8302], ["O", "2i", 0.049, 0.6564, 0.9348], ["N", "2i", 0.006, 0.7231, 0.1524], ["Cl", "2i", 0.2702, 0.7297, 0.1985]], "relaxed_in": "r²SCAN+rVV10", "starting_structure": "a measured one from the Crystallography Open Database"}, "values": {"sites": {"C1": {"Vzz_1e21_V_per_m2": 0.88, "asymmetry": 0.49}, "C2": {"Vzz_1e21_V_per_m2": 3.48, "asymmetry": 0.85}, "C3": {"Vzz_1e21_V_per_m2": -2.67, "asymmetry": 0.75}, "C4": {"Vzz_1e21_V_per_m2": 3.1, "asymmetry": 0.19}, "C5": {"Vzz_1e21_V_per_m2": 0.78, "asymmetry": 0.06}, "C6": {"Vzz_1e21_V_per_m2": 3.0, "asymmetry": 0.22}, "C7": {"Vzz_1e21_V_per_m2": 2.93, "asymmetry": 0.14}, "C8": {"Vzz_1e21_V_per_m2": 0.54, "asymmetry": 0.65}, "C9": {"Vzz_1e21_V_per_m2": 0.78, "asymmetry": 0.43}, "C10": {"Vzz_1e21_V_per_m2": 1.28, "asymmetry": 0.38}, "C11": {"Vzz_1e21_V_per_m2": 2.75, "asymmetry": 0.14}, "C12": {"Vzz_1e21_V_per_m2": 3.19, "asymmetry": 0.13}, "C13": {"Vzz_1e21_V_per_m2": 0.93, "asymmetry": 0.16}, "H1": {"Vzz_1e21_V_per_m2": 2.76, "asymmetry": 0.05, "isotope": "2H", "quadrupole_coupling_size_MHz": 0.191, "highest_NQR_line_MHz": 0.145}, "H2": {"Vzz_1e21_V_per_m2": 2.76, "asymmetry": 0.07, "isotope": "2H", "quadrupole_coupling_size_MHz": 0.191, "highest_NQR_line_MHz": 0.146}, "H3": {"Vzz_1e21_V_per_m2": 2.84, "asymmetry": 0.02, "isotope": "2H", "quadrupole_coupling_size_MHz": 0.196, "highest_NQR_line_MHz": 0.148}, "H4": {"Vzz_1e21_V_per_m2": 2.84, "asymmetry": 0.04, "isotope": "2H", "quadrupole_coupling_size_MHz": 0.196, "highest_NQR_line_MHz": 0.149}, "H5": {"Vzz_1e21_V_per_m2": 2.85, "asymmetry": 0.02, "isotope": "2H", "quadrupole_coupling_size_MHz": 0.197, "highest_NQR_line_MHz": 0.149}, "H6": {"Vzz_1e21_V_per_m2": 2.76, "asymmetry": 0.02, "isotope": "2H", "quadrupole_coupling_size_MHz": 0.191, "highest_NQR_line_MHz": 0.144}, "H7": {"Vzz_1e21_V_per_m2": 2.88, "asymmetry": 0.06, "isotope": "2H", "quadrupole_coupling_size_MHz": 0.199, "highest_NQR_line_MHz": 0.152}, "H8": {"Vzz_1e21_V_per_m2": 2.79, "asymmetry": 0.03, "isotope": "2H", "quadrupole_coupling_size_MHz": 0.193, "highest_NQR_line_MHz": 0.146}, "H9": {"Vzz_1e21_V_per_m2": 2.7, "asymmetry": 0.03, "isotope": "2H", "quadrupole_coupling_size_MHz": 0.187, "highest_NQR_line_MHz": 0.142}, "H10": {"Vzz_1e21_V_per_m2": 2.83, "asymmetry": 0.04, "isotope": "2H", "quadrupole_coupling_size_MHz": 0.195, "highest_NQR_line_MHz": 0.148}, "H11": {"Vzz_1e21_V_per_m2": 2.65, "asymmetry": 0.03, "isotope": "2H", "quadrupole_coupling_size_MHz": 0.183, "highest_NQR_line_MHz": 0.138}, "H12": {"Vzz_1e21_V_per_m2": 2.82, "asymmetry": 0.04, "isotope": "2H", "quadrupole_coupling_size_MHz": 0.195, "highest_NQR_line_MHz": 0.148}, "H13": {"Vzz_1e21_V_per_m2": 2.78, "asymmetry": 0.05, "isotope": "2H", "quadrupole_coupling_size_MHz": 0.192, "highest_NQR_line_MHz": 0.146}, "H14": {"Vzz_1e21_V_per_m2": 2.95, "asymmetry": 0.07, "isotope": "2H", "quadrupole_coupling_size_MHz": 0.204, "highest_NQR_line_MHz": 0.156}, "H15": {"Vzz_1e21_V_per_m2": 2.88, "asymmetry": 0.06, "isotope": "2H", "quadrupole_coupling_size_MHz": 0.199, "highest_NQR_line_MHz": 0.152}, "H16": {"Vzz_1e21_V_per_m2": 2.78, "asymmetry": 0.03, "isotope": "2H", "quadrupole_coupling_size_MHz": 0.192, "highest_NQR_line_MHz": 0.145}, "H17": {"Vzz_1e21_V_per_m2": 2.8, "asymmetry": 0.01, "isotope": "2H", "quadrupole_coupling_size_MHz": 0.193, "highest_NQR_line_MHz": 0.146}, "H18": {"Vzz_1e21_V_per_m2": 2.8, "asymmetry": 0.04, "isotope": "2H", "quadrupole_coupling_size_MHz": 0.194, "highest_NQR_line_MHz": 0.147}, "O": {"Vzz_1e21_V_per_m2": -14.3, "asymmetry": 0.19, "isotope": "17O", "quadrupole_coupling_size_MHz": 8.87, "highest_NQR_line_MHz": 2.64}, "N": {"Vzz_1e21_V_per_m2": -13.4, "asymmetry": 0.68, "isotope": "14N", "quadrupole_coupling_size_MHz": 6.64, "highest_NQR_line_MHz": 6.11}, "Cl": {"Vzz_1e21_V_per_m2": 50.6, "asymmetry": 0.02, "Vzz_axis": "towards a neighbouring N", "isotope": "35Cl", "quadrupole_coupling_size_MHz": 100, "highest_NQR_line_MHz": 50.0}}}, "ground_state": {"method": "r²SCAN+rVV10", "program": "dft", "energy_above_hull_meV_per_atom": 194, "magnetic_order": "none"}, "notes_on_the_results": {"notes": ["By Löwdin's projections, Cl's p orbital along the axis of Vzz holds 1.08 electrons, and the two across it 1.97 each on average. These counts move charge from anions to cations, so they compare only between sites with like neighbours, and to about 0.03 electron. In our tests such counts followed large changes of a gradient, but not always those of about 10%.", "Where the asymmetry is near 1, Vzz's sign and axis say little.", "The remaining notes are on the crystal's structure and ground state.", "Its volume ends 7% smaller than in the measured structure from which it began. The calculation leaves out thermal and zero-point expansion."]}, "run_times": {"this_property": ["r²SCAN+rVV10 single point with electric field gradients (68 atoms, 72 k-points): 15 s on 16 vCPUs (AMD EPYC).", "r²SCAN+rVV10 single point (68 atoms, 72 k-points): 22 s on 16 vCPUs (AMD EPYC).", "Together these used 9.9 vCPU-minutes."]}}